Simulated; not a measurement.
{"formula": "HfSe2", "space_group": "P-3m1", "property": "point defect", "of": {"defect": "Ta on Hf's site"}, "method": {"name": "r²SCAN+rVV10 supercell at one k-point, searched from several starting structures in PBEsol, corrected for its size, and set against HSE06's band edges, with the energies of the states that are stable or nearly so from a larger supercell of 108 atoms", "program": "VASP 6.6.1, with our DFT code for the band edges and the permittivity, and pydefect 0.10.1 for the correction", "known_error": "Twenty donors' levels were 0.15 eV from measured ones on average, but the seven deeper than 0.1 eV were 0.4 off and the worst 1.4; formation energies were 0.5 eV off for Schottky and Frenkel pairs, nearly all in halides, and a like calculation of neutral oxygen vacancies was 0.8 eV off; those tests had no larger supercell."}, "notes": ["Charges from +1 to −1 were calculated, in a supercell of 54 atoms whose images lie 11.3 Å apart. There, at one mean-value k-point, away from Γ, VASP relaxed nine defect structures with PBEsol, and then, with r²SCAN+rVV10, the best at each charge that the defect held. A relaxation stops, often at its first step in the second functional, once it is predicted to gain under 4 meV more in the first or 8 meV in the second, and that gain is counted. One that runs out of steps may have up to 50 meV left. The size correction (after Kumagai and Oba) uses a static permittivity of 6 to 44 by axis.", "Where Ta has a partly filled d or f shell, its levels are less sure, since r²SCAN misplaces such a shell.", "The remaining notes are on the crystal's structure and ground state.", "With spin–orbit coupling a gap in r²SCAN+rVV10 is usually too narrow, so it needn't be nearer the real one than the gap without."], "caution": "Some of these results are doubtful; see the notes after them.", "values": {"host_band_gap_eV": 1.16, "stable_charges": [1, 0, -1], "transition_levels": [{"charges": "+1/0", "above_valence_band_eV": 0.78, "below_conduction_band_eV": 0.38}, {"charges": "0/-1", "above_valence_band_eV": 1.06, "below_conduction_band_eV": 0.1}], "formation_energy_with_fermi_level_at_valence_band_top_eV": {"+1": -0.2, "0": 0.58, "-1": 1.64}, "formation_energy_with_fermi_level_in_mid_gap_eV": 0.38, "growth_for_these_energies": {"favours_the_defect": "most", "chemical_potentials_from_elements_at_0_K_eV": {"Ta": -0.51, "Hf": -2.33}, "in_equilibrium_with": ["solid TaSe₂ from the Materials Project"]}, "unpaired_electrons": {"+1": 0, "0": 1, "-1": 2}, "capture_of_a_carrier": {"charge_before": 0, "captures": "hole", "zero_phonon_line_eV": 0.78, "relaxation_energy_eV": 0.22, "mean_phonon_energy_meV": null, "huang_rhys_factor": null, "classical_barrier_to_nonradiative_capture_eV": null, "emission_peak_if_radiative_eV": 0.56, "emission_width_at_300_K_eV": 0.25}}, "structure": {"cell": {"a": 3.752, "c": 6.207}, "sites": [["Hf", "1a", 0, 0, 0], ["Se", "2d", "1/3", "2/3", 0.2511]], "relaxed_in": "r²SCAN+rVV10", "starting_structure": "a calculated one from the Materials Project"}, "ground_state": {"method": "r²SCAN+rVV10", "program": "our DFT code", "energy_above_hull_meV_per_atom": 0, "magnetic_order": "none"}, "notes_on_the_results": {"notes": ["Aligned by the mean electrostatic potential, HSE06's valence-band top lies 0.17 eV below r²SCAN+rVV10's, and its conduction-band bottom 0.18 eV above r²SCAN+rVV10's, whose gap is 0.81 eV with the supercell's settings. These values leave out spin–orbit coupling, which narrows the ground state's gap by 0.18 eV. Unless it is said below, a deep level stays put while those edges move, so its depth changes by that edge's shift.", "With r²SCAN+rVV10, VASP also relaxed the states that are stable or nearly so in a larger supercell, of 108 atoms whose images lie 14.4 Å apart, and corrected them likewise. That changed their energies by −0.07 eV at +1, −0.01 eV at 0, +0.08 eV at 0 with the electron trapped and +0.03 eV at −1. The results include those changes, while the structures, the relaxation that follows a capture and any other state's energy are the first cell's. Counting from the valence-band top, the first cell alone gave (+1/0) at 0.69 eV; (0/−1) unsettled at 1.05 eV.", "At a charge of +1, it has 6 Se at 2.60 Å, where Hf had 6 Se at 2.67 Å. At a charge of 0, with one unpaired electron and 61% of the atoms' spin on one Ta, it has 6 Se at 2.60 to 2.64 Å, where Hf had 6 Se at 2.67 Å. At a charge of −1, with two unpaired electrons and 54% of the atoms' spin on one Ta, it has 6 Se at 2.63 to 2.66 Å, where Hf had 6 Se at 2.67 Å.", "At a charge of 0 the defect can capture a hole from the valence-band top, which frees 0.78 eV. The atoms then move, by 1.4 amu^½ Å in mass-weighted distance, and give 0.22 eV to phonons, so the emission peaks at 0.56 eV. Of that relaxation, 0.14 eV is the correction for the cell's size, mostly for the ions' polarisation beyond it. The motion and its forces are only those within the cell. They relax too little within the cell for the phonons' energy to be told from noise, but by a classical estimate the band is 0.25 eV wide at half its height at 300 K. As it came, that energy is 22 meV, for a Huang–Rhys factor of 10.0, which is only for information. The two states' parabolas cross 0.36 eV up, which is the classical barrier to capture without light. Any error in HSE06's gap passes into these energies. With so little relaxation the barrier can't be told from noise either. In our tests in GaN, this method's emission peaks were 0.15 to 0.9 eV too low.", "With the Fermi level less than 0.20 eV above the valence-band top its energy is below zero, so it would form until it had pushed the Fermi level back.", "The level (0/−1) lies inside r²SCAN's own conduction band, and would leave the gap if it moved with that edge to HSE06's. The level (0/−1) lies so near the conduction-band bottom that the charge −1 may not be stable. Each charge's spin was chosen in PBEsol, at a k-point that splits degenerate levels, so a higher one may be the true one. Only the nearest neighbours are listed, so longer bonds may be left out.", "The remaining notes are on the crystal's structure and ground state.", "At its size, the gap in r²SCAN+rVV10 is typically 20 to 40% too narrow, by our tests, and can be under half the real one."]}, "run_times": {"this_property": ["Our DFT code, r²SCAN single point, 2 runs (3 atoms): 5 s (144 k-points) and 8 s (600 k-points) on 4 vCPUs (AMD EPYC).", "Our DFT code, r²SCAN single point with band energies, 4 runs (3 atoms): from 5 s (320 k-points, bands at 15 k-points) to 7 s (320 k-points, bands at 207 k-points) on 4 vCPUs (AMD EPYC), summing to 23 s.", "Our DFT code, HSE06 single point with band energies (3 atoms, 243 k-points, bands at 4 k-points): 40 s on 16 vCPUs (AMD EPYC).", "Our DFT code, r²SCAN DFPT Γ-point phonons, permittivity and Born charges with their ground state (3 atoms, 243 k-points, 1,125-point k-mesh for the density and further k-points of its own for the field's response): 58 s on 4 vCPUs (AMD EPYC).", "pydefect, finite-size charge corrections, 19 runs: 2 to 5 s each on 4 vCPUs, summing to 48 s.", "Its runs, timed or not, include those on the perfect crystal, and any on an element, but not those behind its hull of competing phases."]}}